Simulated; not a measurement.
{"formula": "Pd7SnAs2Te2", "space_group": "I4/mmm", "property": "band gap", "method": {"name": "HSE06, without phonons or spin–orbit coupling, but for the values that name the coupling", "program": "dft", "known_error": "In our tests HSE06 closed several narrow gaps, of up to 0.3 eV, and an optical one of 0.75 eV. A zero can also be false where the real crystal has a lower symmetry."}, "notes": ["The calculation keeps the crystal's symmetry, so it could miss a gap that needs orbitals or charges to order, or atoms to pair."], "values": {"band_gap_eV": 0.0, "band_gap_with_spin_orbit_eV": 0.0}, "structure": {"cell": {"a": 3.957, "c": 29.618}, "sites": [["Pd", "2a", 0, 0, 0], ["Pd", "4e", 0, 0, 0.2007], ["Pd", "8g", 0, 0.5, 0.0698], ["Sn", "2b", 0, 0, 0.5], ["As", "4e", 0, 0, 0.1189], ["Te", "4e", 0, 0, 0.2917]], "relaxed_in": "r²SCAN", "starting_structure": "a calculated one from the Alexandria database"}, "ground_state": {"method": "r²SCAN", "program": "dft", "energy_above_hull_meV_per_atom": 21, "band_gap_eV": 0.0, "band_gap_with_spin_orbit_eV": 0.0, "magnetic_order": "none"}, "notes_on_the_results": {"notes": ["When HSE06 is made self-consistent with spin–orbit coupling, there is still no gap."]}, "run_times": {"this_property": ["HSE06 single point with band energies (12 atoms, 81 k-points, bands at 6 k-points): 33 s on 16 vCPUs (AMD EPYC).", "HSE06 single point (12 atoms, 81 k-points): 24 s on 16 vCPUs (AMD EPYC).", "r²SCAN+SOC single point with band energies (12 atoms, 144 k-points, with a search for the band edges over many further k-points): 39 s on 16 vCPUs (AMD EPYC).", "HSE06+SOC single point with band energies (12 atoms, 81 k-points, bands at 4 k-points): 5.2 min on 16 vCPUs (AMD EPYC).", "Together these used 1.8 vCPU-hours."]}}